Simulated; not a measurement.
{"formula": "Sc4P3S", "space_group": "Cmmm", "property": "surface energy and work function", "of": {"face": "(0 1 0)", "terminations": ["Sc2P2, with Sc2PS at 2.64 Å beneath it as cut", "Sc2PS, with Sc2P2 at 2.64 Å beneath it as cut"]}, "method": {"name": "r²SCAN on a slab", "program": "dft", "known_error": "In our r²SCAN tests, work functions were 0.2 eV too low on average and up to 0.7 (37 faces of 16 crystals), and five elements' mean surface energies within 21% of measurement; compounds' are untested."}, "notes": ["The surface stress is rough: in our test on one face of a metal, it went from 0.8 to 1.9 N/m with the mesh and the thickness.", "The cut breaks 10.7 Sc–P (2.62 to 2.64 Å) and 3.6 Sc–S (2.67 Å) bonds per nm², for the two new faces together.", "The slab's two sides differ, so its energy and stress are their means, and any pair of numbers is in the order of the terminations.", "The slab is bare and stoichiometric. A learned potential (PET-OMat) chose its cut and starting positions, from which r²SCAN relaxed it, with its middle held. A reconstruction may have been missed, and no other thickness was tried."], "values": {"mean_surface_energy_J_per_m2": 0.81, "work_function_eV": [3.8, 3.31], "mean_tensile_surface_stress_averaged_over_directions_N_per_m": 1.7, "outer_atoms_move_out_from_slab_middle_A": [{"Sc": -0.1, "P": 0.06}, {"Sc": -0.15, "P": 0.12, "S": 0.08}]}, "structure": {"cell": {"a": 7.488, "b": 10.579, "c": 3.741}, "sites": [["Sc", "4g", 0.2553, 0, 0], ["Sc", "4j", 0, 0.252, 0.5], ["P", "2c", 0.5, 0, 0.5], ["P", "4e", 0.25, 0.25, 0], ["S", "2d", 0, 0, 0.5]], "relaxed_in": "r²SCAN", "starting_structure": "a calculated one from the Alexandria database", "slab": {"atoms": 24, "thickness_A": 15.9, "surface_cell": {"a": 3.74, "b": 7.49, "gamma": 90.0}}}, "ground_state": {"method": "r²SCAN", "program": "dft", "energy_above_hull_meV_per_atom": 2, "magnetic_order": "none"}, "run_times": {"this_property": ["The learned potential PET-OMat, first guess at the structure, which DFT may not use (8 atoms): 13 s on 4 vCPUs (AMD EPYC).", "The learned potential PET-OMat, screening and relaxations of candidate slabs, 3 runs (at most 112 atoms): from 17 s (1 face) to 93 s (13 faces) on 16 vCPUs (AMD EPYC), summing to 2.4 min.", "r²SCAN relaxation in a fixed cell, 3 runs (cell with vacuum, 4 steps): from 25 s (24 atoms, 50 k-points) to 35 s (48 atoms, 30 k-points) on 16 vCPUs, summing to 87 s.", "r²SCAN single point, 6 runs: from 14 s (16 atoms, 792 k-points) to 1.9 min (48 atoms, 72 k-points, cell with vacuum) on 16 vCPUs, summing to 4.3 min.", "Together these used 2.2 vCPU-hours.", "These runs were for 3 cuts of its faces together."]}}